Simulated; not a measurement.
{"formula": "SrLaCuTe2S", "space_group": "Cmcm", "property": "band gap", "method": {"name": "HSE06, without phonons or spin–orbit coupling, but for the values that name the coupling", "program": "dft", "known_error": "In our tests on 80 compounds of Cu or Ag, HSE06 missed the measured gap by 0.35 eV on average, and was usually too narrow."}, "notes": ["The change that spin–orbit coupling makes to the gap is from HSE06 made self-consistent with it.", "Coordinates of k are in the reciprocal axes of the conventional cell."], "structure": {"cell": {"a": 4.302, "b": 14.271, "c": 10.925}, "sites": [["Sr", "4c", 0, 0.2812, 0.25], ["La", "4a", 0, 0, 0], ["Cu", "4c", 0, 0.5253, 0.25], ["Te", "8f", 0, 0.3481, 0.5747], ["S", "4c", 0, 0.9353, 0.25]], "relaxed_in": "r²SCAN+rVV10", "starting_structure": "a calculated one from the Open Quantum Materials Database"}, "values": {"band_gap_eV": 1.28, "gap_type": "indirect", "valence_top_at": "Γ", "conduction_bottom_at": "zone-boundary point k = (0, 1, 0)", "least_direct_gap_eV": 1.8, "least_direct_gap_at": "zone-boundary point k = (0, 1, 0)", "band_gap_with_spin_orbit_eV": 1.06, "least_direct_gap_with_spin_orbit_eV": 1.6}, "ground_state": {"method": "r²SCAN+rVV10", "program": "dft", "energy_above_hull_meV_per_atom": 84, "band_gap_eV": 0.97, "band_gap_with_spin_orbit_eV": 0.81, "magnetic_order": "none"}, "run_times": {"this_property": ["HSE06 single point with band energies (12 atoms, 81 k-points, bands at 6 k-points): 38 s on 16 vCPUs (AMD EPYC).", "HSE06 single point (12 atoms, 12 k-points): 9 s on 16 vCPUs (AMD EPYC).", "HSE06+SOC single point (12 atoms, 12 k-points): 43 s on 16 vCPUs (AMD EPYC).", "Together these used 24 vCPU-minutes."]}}